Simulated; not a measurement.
{"formula": "Mg3ReH7", "space_group": "P6_3/mmc", "property": "band gap", "method": {"name": "HSE06, without phonons or spin–orbit coupling, but for the values that name the coupling", "program": "dft", "known_error": "In our tests on 150 semiconductors to which it gave 1 to 4 eV, HSE06 missed the measured gap by 0.3 eV on average, and was up to about 1 eV too narrow in ionic ones."}, "notes": ["HSE06's band edges were sought on its k-mesh, at points where the ground state's bands lie at or near their edges, and where its own levels pointed to a narrower gap. So a place that symmetry doesn't fix is usually taken from those bands, and is only rough.", "The change that spin–orbit coupling makes to the gap is from HSE06 made self-consistent with it.", "In our tests on 16 gaps under 4 eV, HSE06 with the coupling was 0.2 eV narrower than measured on average, and it can be 1 eV narrower in an ionic crystal.", "Coordinates of k are in the reciprocal axes of the conventional cell."], "structure": {"cell": {"a": 4.822, "c": 10.553}, "sites": [["Mg", "2b", 0, 0, 0.25], ["Mg", "4f", "1/3", "2/3", 0.0686], ["Re", "2a", 0, 0, 0], ["H", "2c", "1/3", "2/3", 0.25], ["H", "12k", 0.1685, 0.337, 0.5981]], "relaxed_in": "r²SCAN", "starting_structure": "a calculated one from the Materials Project"}, "values": {"band_gap_eV": 3.66, "gap_type": "indirect", "valence_top_at": "M", "conduction_bottom_at": "near k = (0.41, 0, 0)", "least_direct_gap_eV": 3.71, "least_direct_gap_at": "near k = (0.41, 0, 0)", "band_gap_with_spin_orbit_eV": 3.53, "least_direct_gap_with_spin_orbit_eV": 3.58}, "ground_state": {"method": "r²SCAN", "program": "dft", "energy_above_hull_meV_per_atom": 0, "band_gap_eV": 3.01, "band_gap_with_spin_orbit_eV": 2.91, "magnetic_order": "none"}, "notes_on_the_results": {"notes": ["At their nearest, the two edges' k-points lie 0.14 Å⁻¹ apart."]}, "run_times": {"this_property": ["HSE06 single point with band energies, 2 runs (22 atoms, 32 k-points): 14 s (bands at 1 k-point) and 16 s (bands at 4 k-points) on 16 vCPUs (AMD EPYC).", "HSE06+SOC single point with band energies (22 atoms, 32 k-points, bands at 1 k-point): 74 s on 16 vCPUs (AMD EPYC).", "Together these used 28 vCPU-minutes."]}}